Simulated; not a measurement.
{"formula": "Cu2HfTe3", "space_group": "C2/m", "property": "point defect", "of": {"defect": "I on Te's site", "site": ["Te", "4i", 0.4152, 0, 0.6389]}, "method": {"name": "r²SCAN supercell at one k-point, searched from several starting structures in PBEsol, corrected for its size, and set against HSE06's band edges", "program": "VASP 6.6.1, with our DFT code for the band edges and the permittivity, and pydefect 0.10.1 for the correction", "known_error": "Twenty donors' levels were 0.15 eV from measured ones on average, but the seven deeper than 0.1 eV were 0.4 off and the worst 1.4; formation energies were 0.5 eV off for Schottky and Frenkel pairs, nearly all in halides, and a like calculation of neutral oxygen vacancies was 0.8 eV off."}, "notes": ["Charges from +1 to −1 were calculated, in a supercell of 48 atoms whose images lie 11.0 Å apart. There, at one mean-value k-point, away from Γ, VASP relaxed twelve defect structures with PBEsol, and then, with r²SCAN, the best at each charge that the defect held. A relaxation stops, often at its first step in the second functional, once it is predicted to gain under 4 meV more in the first or 8 meV in the second, and that gain is counted. One that runs out of steps may have up to 50 meV left. The size correction (after Kumagai and Oba) uses a static permittivity of 11 to 22 by axis, from our DFT code's perturbation theory with r²SCAN. That functional gives this crystal a direct gap of only 0.42 eV, so the permittivity is a rough one, from a coarse k-mesh that avoids the points of high symmetry. Of three sites it is on the one that is lowest at a charge of +1, by 0.08 and 0.46 eV in PBEsol. Its other charges were started only there, and on another site its levels may differ.", "I₂ is taken as no richer than at 1000 K and 1 bar, and all else is at 0 K.", "Only the nearest neighbours are listed, so longer bonds may be left out.", "The remaining notes are on the crystal's structure and ground state.", "The ground state's two gaps alone don't show whether spin–orbit coupling has inverted the bands.", "r²SCAN puts Cu's and Ag's filled d levels too high, so such a compound's gap is typically 0.6 to 1.1 eV too narrow, and can close."], "caution": "Some of these results are doubtful; see the notes after them.", "values": {"host_band_gap_eV": 0.55, "stable_charges": [1, 0], "transition_levels": [{"charges": "+1/0", "above_valence_band_eV": 0.49, "below_conduction_band_eV": 0.06, "kind": "shallow donor"}], "formation_energy_with_fermi_level_at_valence_band_top_eV": {"+1": 0.8, "0": 1.29}, "formation_energy_with_fermi_level_in_mid_gap_eV": 1.07, "growth_for_these_energies": {"favours_the_defect": "most", "chemical_potentials_from_elements_at_0_K_eV": {"I": -1.06, "Te": -0.36}, "in_equilibrium_with": ["elemental Cu", "I₂ gas at 1000 K and 1 bar", "solid HfTe₂ from the Materials Project"]}}, "structure": {"cell": {"a": 20.421, "b": 4.079, "c": 7.314, "beta": 98.89}, "sites": [["Cu", "4i", 0.0487, 0, 0.1492], ["Cu", "4i", 0.2859, 0, 0.5752], ["Hf", "4i", 0.3535, 0, 0.9469], ["Te", "4i", 0.0807, 0, 0.8226], ["Te", "4i", 0.2496, 0, 0.2176], ["Te", "4i", 0.4152, 0, 0.6389]], "relaxed_in": "r²SCAN", "starting_structure": "a measured one from the Crystallography Open Database"}, "ground_state": {"method": "r²SCAN", "program": "our DFT code", "energy_above_hull_meV_per_atom": 0, "magnetic_order": "none"}, "notes_on_the_results": {"notes": ["Aligned by the mean electrostatic potential, HSE06's valence-band top lies 0.30 eV below r²SCAN's, and its conduction-band bottom 0.03 eV above r²SCAN's, whose gap is 0.21 eV with the supercell's settings. These values leave out spin–orbit coupling, which narrows the ground state's gap by 0.10 eV. Unless it is said below, a deep level stays put while those edges move, so its depth changes by that edge's shift.", "The level (+1/0) is shallow: no deeper state of its electron was found by a search that began in PBEsol, and a hydrogen-like model with a calculated band mass of 0.93 free-electron masses binds it by roughly 0.057 eV.", "At a charge of +1, it has 3 Cu at 2.67 to 2.74 Å and 1 Hf at 2.81 Å, where Te had 3 Cu at 2.60 Å and 1 Hf at 2.74 Å.", "At a charge of −1 the extra electrons spread widely from each of the search's usual starting structures that settled in PBEsol, whose conduction band lies too low. A DX centre isn't ruled out."]}, "run_times": {"this_property": ["Our DFT code, r²SCAN single point (12 atoms, 36 k-points): 8 s on 4 vCPUs (AMD EPYC 9R45).", "Our DFT code, HSE06 single point with band energies, 3 runs (12 atoms, 64 k-points): from 3.5 min (bands at 3 k-points) to 6.2 min (bands at 10 k-points) on 16 vCPUs (AMD EPYC), summing to 15 min.", "Our DFT code, HSE06 single point (12 atoms, 64 k-points): 3.0 min on 16 vCPUs (AMD EPYC).", "Our DFT code, r²SCAN single point with band energies (12 atoms, 80 k-points, bands at 4 k-points): 13 s on 4 vCPUs (Intel Xeon 6975P-C).", "Our DFT code, r²SCAN DFPT permittivity and Born charges with their ground state (12 atoms, 36 k-points): 3.2 min on 16 vCPUs (AMD EPYC).", "Our DFT code, r²SCAN DFPT Γ-point phonons with their ground state (12 atoms, 36 k-points): 29 min on 16 vCPUs (Intel Xeon).", "pydefect, finite-size charge corrections, 11 runs: 2 to 3 s each on 4 vCPUs (AMD EPYC), summing to 31 s.", "Its runs, timed or not, include those on the perfect crystal, and any on an element, but not those behind its hull of competing phases."]}}